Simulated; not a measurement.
{"material": "amorphous SiO₂/largely crystalline HfO₂ with an oxide layer of 75% Ge and 25% Ba", "family": "dipole layers between amorphous silica and largely crystalline hafnia", "design": {"dopant": "Ba", "codopant": "Ge", "share": 75}, "added_cations_1e14_per_cm2": {"Ba": 1.81, "Ge": 5.44}, "method": "Learned potentials made this structure. NEP89 quenched the two films, and PET-MAD relaxed them, and then, with every mass set to 25 u, melted the middle of the stack at 5000 K, held it at 3200 K for 4.5 ps, cooled it to 1400 K in 9 ps and then to 100 K, and relaxed it. r²SCAN at 500 eV (PAW, Γ point, dipole correction) then relaxed it for up to 12 steps, towards 0.12 eV/Å. Atoms tagged 0 stayed where the potentials put them, and those tagged 2 moved as one body. The undoped stacks' and crystalline oxides' values were calculated beforehand in the DFT code, with the same PAW files. A threshold shift is the vacuum step of a blank, which is the same stack with a layer of HfO₂, less this stack's.", "check_against_measurements": "This method missed its check: for six elements, differences between mean shifts were 0.32 V off, where 0.25 was allowed and predicting no change gives 0.44. That supports a large change's direction, and not its size. The other quantities are unchecked. No measured shift was compared for Ba. No measured shift was compared for Ge.", "limits": "There is no silicon channel, gate metal or fixed charge, and the layer was put at the interface by hand. The potentials have no explicit long-range electrostatics. PET-MAD's energies favour large dipoles more than r²SCAN's do, so it probably exaggerates differences between layers. The slab's free faces can set its gap. The melt's height is fixed by an assumed volume for each oxide, which the added thickness mostly repeats.", "note": "This is one small glass. Its step scatters from glass to glass by 0.6 to 1.2 V, depending on the layer, so only the mean of many is a prediction. A state's shares are as the DFT code divides it among the atoms, and another division would give other shares.", "zero_of_the_shifts": "The blank only adds HfO₂ to HfO₂, which should shift nothing, yet its vacuum step lies 0.26 ± 0.05 V from that of the stack with no layer, for an unknown cause. So the zero of these shifts is unsure by about that much, and those from the blank were mostly more negative than the measured ones.", "threshold_shift_of_all_cells_V": {"mean": -0.513, "standard_error": 0.077, "cells": 126, "mean_from_the_stack_with_no_layer": -0.243}, "r2SCAN": {"vacuum_step_hafnia_less_silica_eV": -1.608, "slab_gap_eV": 3.401, "highest_filled_state_shares": {"Si": 0.03, "O": 0.93, "Hf": 0.0, "Ge": 0.0, "Ba": 0.03}, "lowest_empty_state_shares": {"Si": 0.02, "O": 0.6, "Hf": 0.09, "Ge": 0.26, "Ba": 0.03}, "threshold_shift_V": 0.129, "largest_force_left_eV_per_angstrom": 0.071, "dopants": {"Ba": {"effective_coordination_number": 4.12, "oxygen_bond_angstrom": 2.632, "share_of_its_oxygens_on_Si": 0.4, "share_of_its_oxygens_on_Hf": 0.7}, "Ge": {"effective_coordination_number": 4.28, "oxygen_bond_angstrom": 1.782, "share_of_its_oxygens_on_Si": 0.32, "share_of_its_oxygens_on_Hf": 0.59}}, "Si_O_Si_bridges": 41, "oxygens_on_one_Si": 14, "O_O_bonds": 0}, "structure_from_the_learned_potentials": {"cell_angstrom": [10.5, 10.5, 29.0], "elements": "Si O Si O O O O O O Si O O Si O O O Si O O O Si O O O Si O O O O O Si O Si Si Si Si Si Si O O O O O Si Si O O O Si O O Si O Si Si O O Si O Si O O O O Si O O O O O Si O O Hf O O O O O O O O Hf Hf O Hf O O Hf O O O O O O O O O Hf Hf Hf Hf Hf Hf Hf O Hf O O O O O Hf Hf Hf Hf O O O Hf O O O Hf O O O Hf O O O O O Hf Hf O O O O Hf O Hf O O Ge O O Ge O O O O O O O Ba O Ba Ge O Ge Ge O O O Ge", "tags": "0010100110000100011111110000010100001110001101101101011001100100011011102112212211121121212121122212121112211112112122112222112222121221121212211111111111111111111111", "positions_angstrom": [[4.132, 8.754, 5.827], [2.688, 8.373, 5.125], [10.171, 9.649, 13.18], [7.721, 10.191, 6.188], [7.472, 7.319, 12.574], [3.812, 10.216, 6.435], [1.936, 1.716, 5.946], [3.973, 2.782, 10.017], [2.128, 7.159, 15.608], [5.612, 3.394, 6.539], [0.353, 2.418, 8.035], [10.269, 0.332, 6.541], [8.254, 7.881, 8.362], [9.15, 3.079, 10.15], [8.756, 3.938, 7.798], [3.432, 5.638, 8.245], [9.342, 2.672, 8.629], [3.402, 0.355, 10.774], [2.78, 7.367, 12.302], [6.35, 1.552, 9.982], [5.391, 6.313, 16.641], [6.018, 4.031, 10.748], [10.371, 2.989, 12.339], [1.425, 6.285, 9.831], [0.407, 1.832, 6.497], [3.043, 1.366, 8.215], [9.001, 9.326, 8.345], [4.945, 4.82, 6.116], [0.233, 7.231, 5.447], [0.273, 0.398, 12.338], [9.237, 6.753, 5.885], [3.533, 7.854, 9.717], [8.638, 3.799, 6.171], [2.546, 6.866, 8.87], [3.883, 5.871, 6.69], [1.753, 7.31, 5.973], [3.994, 7.575, 11.234], [6.846, 0.892, 11.39], [4.778, 8.92, 11.7], [9.83, 2.774, 5.67], [2.514, 5.866, 5.795], [5.71, 3.415, 8.143], [2.111, 2.058, 13.114], [0.946, 1.82, 12.033], [7.04, 8.724, 5.969], [7.916, 1.892, 12.103], [7.345, 9.86, 11.22], [8.46, 1.379, 8.151], [5.535, 2.938, 9.664], [9.475, 8.717, 12.018], [4.424, 7.41, 6.715], [7.987, 8.361, 11.436], [5.634, 8.903, 5.165], [5.149, 4.797, 11.889], [8.858, 3.178, 11.745], [9.16, 6.843, 7.508], [8.917, 5.226, 5.457], [2.926, 1.588, 9.816], [8.054, 7.59, 9.97], [3.354, 1.25, 6.646], [6.888, 8.104, 7.491], [8.462, 4.625, 12.296], [7.098, 3.296, 5.874], [4.581, 2.198, 6.135], [8.854, 0.055, 7.301], [1.484, 1.952, 10.496], [5.53, 0.847, 12.358], [1.863, 7.658, 7.592], [5.926, 4.697, 13.291], [4.957, 6.291, 11.327], [4.256, 10.396, 12.067], [8.114, 7.74, 5.222], [9.187, 1.564, 23.82], [1.531, 1.825, 18.205], [0.355, 1.723, 19.844], [6.378, 1.562, 23.871], [9.188, 5.066, 23.818], [8.114, 8.524, 20.023], [1.448, 3.313, 22.059], [3.944, 8.562, 23.822], [2.962, 6.974, 18.219], [7.923, 3.774, 18.059], [7.5, 5.709, 13.809], [10.482, 10.311, 23.447], [10.301, 4.857, 19.529], [9.38, 2.916, 19.641], [3.938, 1.569, 23.816], [2.816, 5.215, 20.299], [7.816, 1.564, 22.348], [2.431, 3.617, 18.439], [3.98, 6.812, 21.862], [1.021, 5.205, 16.876], [9.194, 8.565, 23.821], [7.913, 1.467, 20.081], [10.299, 8.975, 16.735], [3.936, 5.066, 23.822], [6.377, 5.062, 23.872], [3.973, 3.32, 21.862], [3.935, 3.498, 19.795], [5.232, 6.813, 23.447], [7.178, 10.225, 19.26], [2.567, 5.064, 22.346], [9.434, 4.687, 16.92], [9.167, 6.837, 19.596], [4.39, 7.032, 19.799], [6.698, 3.313, 22.058], [10.485, 6.813, 23.443], [4.124, 5.27, 16.358], [5.904, 6.101, 18.184], [2.656, 9.57, 15.782], [3.378, 10.326, 13.481], [9.224, 3.312, 21.864], [2.751, 8.354, 14.075], [1.523, 5.584, 18.857], [7.815, 5.064, 22.347], [3.866, 10.199, 19.721], [9.227, 10.312, 21.863], [1.129, 5.064, 23.869], [5.262, 5.105, 20.267], [1.645, 8.542, 17.389], [1.128, 1.562, 23.875], [6.385, 8.565, 23.873], [6.702, 10.312, 22.055], [5.228, 3.314, 23.445], [7.414, 8.642, 15.418], [7.977, 10.442, 17.372], [6.703, 6.814, 22.061], [5.235, 10.312, 23.446], [1.452, 10.314, 22.059], [3.978, 10.31, 21.864], [2.949, 8.472, 20.303], [9.228, 6.815, 21.861], [5.159, 0.054, 15.672], [2.571, 8.564, 22.347], [2.564, 1.564, 22.348], [5.442, 0.534, 18.758], [5.474, 3.32, 18.555], [1.454, 6.815, 22.053], [4.25, 2.267, 14.642], [10.478, 3.312, 23.448], [2.463, 1.599, 16.393], [7.82, 8.564, 22.349], [1.135, 8.562, 23.87], [7.875, 5.171, 20.191], [5.662, 8.86, 15.465], [8.781, 6.35, 17.733], [8.858, 4.8, 15.081], [2.457, 5.471, 15.869], [0.802, 8.672, 13.727], [6.503, 5.966, 15.573], [10.272, 2.818, 17.639], [2.189, 4.507, 14.453], [5.065, 7.908, 16.816], [3.693, 4.143, 12.254], [0.518, 7.401, 18.923], [0.493, 6.03, 11.907], [9.264, 10.228, 14.443], [6.332, 2.226, 16.436], [8.806, 9.552, 16.046], [2.219, 10.194, 18.382], [6.58, 4.668, 19.051], [3.448, 0.649, 15.288], [4.773, 8.052, 14.234], [5.445, 8.732, 19.728], [3.09, 1.612, 20.065], [3.199, 3.279, 13.679]]}, "structure_after_r2SCAN": {"cell_angstrom": [10.5, 10.5, 29.0], "elements": "Si O Si O O O O O O Si O O Si O O O Si O O O Si O O O Si O O O O O Si O Si Si Si Si Si Si O O O O O Si Si O O O Si O O Si O Si Si O O Si O Si O O O O Si O O O O O Si O O Hf O O O O O O O O Hf Hf O Hf O O Hf O O O O O O O O O Hf Hf Hf Hf Hf Hf Hf O Hf O O O O O Hf Hf Hf Hf O O O Hf O O O Hf O O O Hf O O O O O Hf Hf O O O O Hf O Hf O O Ge O O Ge O O O O O O O Ba O Ba Ge O Ge Ge O O O Ge", "tags": "0010100110000100011111110000010100001110001101101101011001100100011011102112212211121121212121122212121112211112112122112222112222121221121212211111111111111111111111", "positions_angstrom": [[4.132, 8.754, 5.827], [2.688, 8.373, 5.125], [10.445, 9.67, 13.072], [7.721, 10.191, 6.188], [7.694, 7.439, 12.575], [3.812, 10.216, 6.435], [1.936, 1.716, 5.946], [4.113, 2.744, 10.054], [2.434, 7.226, 15.496], [5.612, 3.394, 6.539], [0.353, 2.418, 8.035], [10.269, 0.332, 6.541], [8.254, 7.881, 8.362], [9.228, 3.038, 10.159], [8.756, 3.938, 7.798], [3.432, 5.638, 8.245], [9.342, 2.672, 8.629], [3.454, 0.354, 10.716], [3.055, 7.31, 12.266], [6.524, 1.584, 9.952], [5.711, 6.4, 16.527], [6.198, 4.046, 10.696], [10.495, 3.008, 12.359], [1.44, 6.319, 9.858], [0.407, 1.832, 6.497], [3.043, 1.366, 8.215], [9.001, 9.326, 8.345], [4.945, 4.82, 6.116], [0.233, 7.231, 5.447], [0.522, 0.438, 12.259], [9.237, 6.753, 5.885], [3.576, 7.858, 9.661], [8.638, 3.799, 6.171], [2.546, 6.866, 8.87], [3.883, 5.871, 6.69], [1.753, 7.31, 5.973], [4.179, 7.592, 11.124], [7.009, 0.954, 11.372], [4.926, 8.968, 11.562], [9.83, 2.774, 5.67], [2.514, 5.866, 5.795], [5.71, 3.415, 8.143], [2.319, 2.169, 13.029], [1.115, 1.898, 12.004], [7.04, 8.724, 5.969], [8.016, 1.971, 12.158], [7.563, 9.945, 11.226], [8.46, 1.379, 8.151], [5.656, 2.938, 9.661], [9.711, 8.762, 11.913], [4.424, 7.41, 6.715], [8.189, 8.44, 11.402], [5.634, 8.903, 5.165], [5.375, 4.898, 11.803], [8.998, 3.214, 11.743], [9.16, 6.843, 7.508], [8.917, 5.226, 5.457], [3.007, 1.622, 9.798], [8.106, 7.622, 9.973], [3.354, 1.25, 6.646], [6.888, 8.104, 7.491], [8.638, 4.695, 12.21], [7.098, 3.296, 5.874], [4.581, 2.198, 6.135], [8.854, 0.055, 7.301], [1.593, 2.064, 10.46], [5.653, 0.886, 12.266], [1.863, 7.658, 7.592], [6.137, 4.842, 13.216], [5.216, 6.362, 11.152], [4.394, 10.434, 11.949], [8.114, 7.74, 5.222], [9.626, 1.642, 23.65], [1.879, 1.913, 18.048], [0.728, 1.816, 19.694], [6.817, 1.64, 23.7], [9.627, 5.145, 23.647], [8.517, 8.606, 19.876], [1.887, 3.391, 21.888], [4.382, 8.641, 23.651], [3.337, 7.035, 18.065], [8.299, 3.88, 17.886], [7.758, 5.805, 13.718], [10.921, 10.389, 23.276], [10.687, 4.949, 19.394], [9.761, 3.014, 19.472], [4.377, 1.647, 23.646], [3.249, 5.289, 20.131], [8.254, 1.642, 22.177], [2.818, 3.685, 18.283], [4.418, 6.89, 21.691], [1.371, 5.288, 16.774], [9.633, 8.643, 23.65], [8.303, 1.566, 19.926], [10.65, 9.036, 16.624], [4.374, 5.145, 23.651], [6.816, 5.14, 23.701], [4.412, 3.398, 21.691], [4.338, 3.561, 19.624], [5.671, 6.891, 23.277], [7.557, 10.305, 19.149], [3.006, 5.143, 22.175], [9.803, 4.794, 16.75], [9.561, 6.922, 19.438], [4.804, 7.1, 19.638], [7.137, 3.392, 21.887], [10.924, 6.892, 23.272], [4.462, 5.353, 16.214], [6.258, 6.186, 18.054], [2.982, 9.621, 15.684], [3.555, 10.387, 13.38], [9.663, 3.39, 21.693], [3.044, 8.403, 13.969], [1.913, 5.656, 18.734], [8.254, 5.142, 22.176], [4.256, 10.282, 19.556], [9.666, 10.39, 21.693], [1.567, 5.142, 23.698], [5.681, 5.16, 20.133], [2.004, 8.625, 17.294], [1.567, 1.64, 23.704], [6.823, 8.643, 23.702], [7.14, 10.391, 21.885], [5.666, 3.392, 23.274], [7.721, 8.718, 15.343], [8.356, 10.527, 17.266], [7.142, 6.893, 21.89], [5.674, 10.39, 23.275], [1.89, 10.392, 21.888], [4.417, 10.388, 21.694], [3.36, 8.542, 20.122], [9.667, 6.893, 21.69], [5.456, 0.141, 15.533], [3.009, 8.643, 22.177], [3.003, 1.642, 22.177], [5.833, 0.616, 18.603], [5.858, 3.402, 18.368], [1.893, 6.893, 21.883], [4.533, 2.328, 14.497], [10.917, 3.39, 23.277], [2.71, 1.664, 16.204], [8.259, 8.642, 22.178], [1.574, 8.64, 23.7], [8.277, 5.25, 20.022], [5.972, 8.95, 15.346], [9.172, 6.455, 17.572], [9.234, 4.952, 14.915], [2.793, 5.548, 15.757], [1.078, 8.674, 13.589], [6.847, 6.028, 15.499], [10.632, 2.904, 17.48], [2.46, 4.571, 14.37], [5.38, 7.991, 16.695], [3.914, 4.264, 12.168], [0.912, 7.478, 18.813], [0.706, 6.065, 12.029], [9.578, 10.267, 14.348], [6.721, 2.272, 16.27], [9.143, 9.596, 15.952], [2.588, 10.295, 18.249], [6.966, 4.742, 18.894], [3.735, 0.712, 15.146], [5.076, 8.158, 14.109], [5.853, 8.809, 19.579], [3.493, 1.69, 19.92], [3.462, 3.349, 13.574]]}, "run_times": ["melt and quench of 2 cells with the learned potential PET-MAD, 64 runs (166 atoms): 2,185 to 6,612 s each on 4 vCPUs (AMD EPYC, Intel Xeon).", "r²SCAN relaxation, 128 runs (166 atoms): 106 to 1,053 s each on 16 vCPUs (AMD EPYC, Intel Xeon).", "HSE06 single point, 4 runs (166 atoms): 388 to 528 s each on 16 vCPUs (AMD EPYC)."]}